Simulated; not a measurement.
{"film": "amorphous In–Ga–Zn oxide (In:Ga:Zn = 1:2:1)", "defect": "an oxygen vacancy", "series": "Oxygen vacancies in amorphous In–Ga–Zn oxide (In:Ga:Zn = 1:2:1), from site to site", "method": "Plane-wave PAW DFT in our DFT code, at the one k-point (¼, ¼, ¼) and at the film's own fixed lattice. r²SCAN found the structures, with the middle of a smooth cutoff at 330 eV in the searches and then at 540 eV. HSE06, DD-PBE0 and HISS are single points at those structures, at 510 eV. DD-PBE0 has 1/ε∞ = 0.287 of exact exchange, by the film's calculated ε∞, and HISS is a double range-separated hybrid. An even number of electrons was relaxed without spin, and then tested for a lower magnetic state in r²SCAN, but in the hybrids only at saddles with a narrow gap. \"HSE06, relaxed\" is no single point, but has each structure converged again in HSE06. At each charge DFT relaxed starting structures about the site, and for a full shell that stayed there a learned potential proposed more. The lowest form at the site was taken, which needn't be the lowest in the cell. Where hops were searched, it then settled, step by step, into any lower minimum that it reaches with its electrons kept, either over less than 0.2 eV or, if that minimum is no hop away, by a way no higher than its lowest hop. Values are for the settled form unless they say otherwise. A vacancy lies at that O site of the perfect film which is left over when all O are matched to those by the least movement, so it can move while trapped electrons stay on some of the same metals. An ionised one often settles at another site, and its main level then includes that move. Annealing, which wasn't done, would let an ionised one find lower sites and the glass close up further about it, and so raise its levels. A formation energy has the Fermi level at the conduction edge, counts O from ½O₂ and H from ½H₂ at rest, and has Kumagai and Oba's correction for a charge's images. A level (q/q′) is the Fermi level at which those charges tie. Levels are counted from the same method's conduction edge in the perfect cell, with its atoms at rest, so a negative one is in the gap and a positive one in the band. That edge is at Γ, from a 2×2×2 mesh. Electrons that spread over more than a quarter of the atoms are the band's, and give no value. Atoms' shares and charges, lengths and harmonic wavenumbers are r²SCAN's. A free energy adds the ideal gas and three modes for each atom that comes or goes, and no other change in the film's vibrations or edges. To see whether the glass itself had relaxed, each full shell's form was undone, with any missing O put back in the best of up to 25 holes. A form one hop away wasn't, and may include such a gain. It's the end of one of the lowest few hops, and others may end lower. In, Ga and Zn count as bonded to O within 2.65, 2.35 and 2.5 Å, and to H within 2.45, 2.2 and 2.25. A bond to O is broken or made if it passes that by 0.15 Å on both sides. Coordinates are in Å from the O, the vacant site, the H or the middle of two H.", "film's_making": "The film is modelled by 8 cubic, periodic and stoichiometric cells of 171 atoms, with no surface and no hydrogen of their own. A learned potential cooled each from a melt, at 10 K/ps from 1,900 to 700 K, at no pressure. r²SCAN relaxed the cells to zero pressure, though a cube keeps a shear stress of about 1 GPa, and aged them: it put a vacancy (neutral, and +2) or a proton at each O, or a hydride beside each metal atom, relaxed, undid that and relaxed again, and kept any form that was over 0.04 eV lower with no O–O or metal–metal bond. A wider search can still find lower ones. A sputtered or ALD film isn't made so, and its structure may differ.", "known_errors": "At 34 sites r²SCAN's search was repeated with twice the effort and another seed. Of their 60 forms, 49 kept their energy within 0.05 eV. Seven came out lower, by up to 0.4 eV (about 30% of r²SCAN's gap), and four higher, by up to 0.75. Forms in five compositions were relaxed again in cells eight times as large, in r²SCAN at the lower cutoff and with no new search. Some bare vacancies then gave their electrons to the band, and fell by 0.4 to 1.5 eV (30% of r²SCAN's gap or more), so the small cell can hold forms that a film wouldn't. They were all three neutral ones whose filled level lay within 0.3 eV of the conduction edge, three of 13 from there to 0.7, and seven of nine at +1 within 0.6, but none of 13 deeper forms. With electrons kept at the defect, 39 levels moved by 0.05 eV (root mean square; 4% of that gap), and 81 formation energies by 0.06, but 20 others, in which more than five atoms move over 0.5 Å, by 0.18 (15%). At the same structures, 16 r²SCAN levels differed in VASP by 0.04 eV, and 40 formation energies by 0.07 (root mean squares; 3 and 5% of the gap). From each method's conduction edge, 29 levels lay on average 0.57 eV higher in r²SCAN than in the RPA with G₀W₀'s edge, and 0.40 higher in HSE06 (19 and 14% of G₀W₀'s gap). DD-PBE0's and HISS's differed from the RPA's by 2 and 5% of it (root mean squares), though their gaps are 17% wider. Where the ionised vacancy barely stays at its site, how far it settles depends on the search. ", "lab_check": "We found no measured thermodynamic level or formation energy of this defect in an amorphous film, so those and their trends with composition are unchecked. In crystalline ZnO, each method makes the vacancy deep, with no stable +1 charge, as is observed. Its filled level's depth there was 32% (1.0 eV) less than its absorption peak's energy in HSE06, which misses our bar of 0.8 eV, and 9 to 11% less in DD-PBE0 and HISS. With no bar set, 53 neutral vacancies' filled levels in amorphous InGaZnO₄ were compared with the mean optical depths of states in two sorts of transistor, which were put down to vacancies only by comparison with DFT. On average HSE06's were 17 and 31% too shallow, DD-PBE0's 36 and 13% too deep, and HISS's within 15%. HSE06's gap of amorphous InGaZnO₄ is 21% under measured ones, and DD-PBE0's and HISS's are 8 to 9% over.", "cell": {"atoms": "In18 Ga36 Zn18 O99", "side_Å": 13.03, "film's_density_g/cm³": 5.66}, "site": "cell 5, site 161 (InGaZn), an O that was chosen at random, apart from its cell's others, but its defect then led to a lower form of the cell, in which it needn't be a typical one", "that_O_in_the_perfect_film": {"its_metals_(and_how_many_O_each_has)": "Ga at 1.83 Å (4 O), Zn at 1.95 Å (4 O), In at 2.03 Å (5 O)", "Bader_charge_e": -1.27, "electron's_potential_energy_over_the_mean_at_O_eV": 0.04, "atoms_within_3.5_Å_xyz": "O 0.00 0.00 0.00; Ga -1.49 1.06 0.10; Zn 0.99 -0.56 1.58; In 1.48 0.55 -1.27; O 2.71 0.32 0.90; O -2.76 0.38 -1.05; O -0.35 -0.94 2.86; O -1.81 1.68 1.86; O -1.22 2.86 -0.39; O 0.52 1.95 -2.41"}, "cell's_gap_eV": {"r²SCAN": 1.73, "HSE06": 2.94, "DD-PBE0": 4.01, "HISS": 3.84, "HSE06, relaxed": 2.98}, "calculated_static_permittivity_in_the_correction": 12.2, "charges": [{"charge": "+2", "starting_structures": "25, of which 2 went to another place or bonding", "film's_change": {"furthest_move": "Ga by 0.80 Å", "move_over_0.5_Å": "2 Ga, 1 O, 1 In and 1 Zn", "bonds_broken": "1 Ga–O and 1 Zn–O", "bonds_made": "1 In–O, 1 Ga–O and 2 Zn–O"}, "atoms_within_3.5_Å_xyz": "In 1.47 0.64 -1.34; O 2.11 0.69 0.59; Zn 1.22 -0.24 1.94; Ga -2.26 1.30 0.15; O -0.46 -0.79 2.52; O -2.56 -0.04 -0.97; O -1.28 2.78 -0.37; O 0.33 1.81 -2.50; O -1.91 1.74 1.93", "formation_energy_eV": {"r²SCAN": 4.79, "HSE06": 5.17, "DD-PBE0": 6.16, "HISS": 6.33, "HSE06, relaxed": 5.23}, "of_which_the_images'_correction_in_r²SCAN_eV": 0.44, "a_lower_form_one_hop_away": {"hop": "the vacancy moves", "barrier_in_r²SCAN_eV": 0.51, "formation_energy_eV": {"r²SCAN": 3.22, "HSE06": 3.46, "DD-PBE0": 4.42, "HISS": 4.44, "HSE06, relaxed": 3.52}}}, {"charge": "+1", "starting_structures": "4, of which 1 gave electrons to the conduction band", "trapped_electrons": {"of_the_highest_filled_level": "In with 3 O has 37% (and gains 0.57 e), Zn with 3 O has 10% (and gains 0.11 e)", "closest_of_those_metals": "In–Zn at 3.04 Å, against 3.10 in the perfect film"}, "film's_change": {"furthest_move": "Ga by 0.74 Å", "move_over_0.5_Å": "1 Ga and 1 O", "bonds_broken": "1 Zn–O", "bonds_made": "1 Ga–O and 1 Zn–O"}, "trapped_electrons'_Kohn–Sham_level_eV": {"r²SCAN": -1.33, "HSE06": -2.04, "DD-PBE0": -3.03, "HISS": -2.7, "HSE06, relaxed": -1.99}, "formation_energy_eV": {"r²SCAN": 4.33, "HSE06": 4.51, "DD-PBE0": 5.04, "HISS": 5.28, "HSE06, relaxed": 4.54}, "of_which_the_images'_correction_in_r²SCAN_eV": 0.11}, {"charge": "0", "starting_structures": "25, of which 1 gave electrons to the conduction band", "trapped_electrons": {"of_the_highest_filled_level": "In with 3 O has 17% (and gains 0.73 e), Ga with 3 O has 10% (and gains 0.43 e), Zn with 3 O has 8% (and gains 0.15 e)", "closest_of_those_metals": "In–Ga at 2.85 Å, against 3.31 in the perfect film"}, "film's_change": {"furthest_move": "In by 0.35 Å"}, "atoms_within_3.5_Å_xyz": "Ga -1.33 1.05 0.04; In 1.12 0.49 -1.30; Zn 1.11 -0.47 1.49; O -0.39 -0.84 2.54; O -2.64 0.30 -1.00; O -1.74 1.66 1.80; O 2.80 0.39 1.22; O -1.20 2.88 -0.43; O 0.38 1.94 -2.54", "trapped_electrons'_Kohn–Sham_level_eV": {"r²SCAN": -1.38, "HSE06": -2.17, "DD-PBE0": -3.14, "HISS": -2.81, "HSE06, relaxed": -2.18}, "formation_energy_eV": {"r²SCAN": 3.54, "HSE06": 3.42, "DD-PBE0": 3.51, "HISS": 3.89, "HSE06, relaxed": 3.41}}], "level_(+2/0)_from_the_conduction_edge_eV": {"r²SCAN": -0.62, "HSE06": -0.88, "DD-PBE0": -1.32, "HISS": -1.22, "HSE06, relaxed": -0.91}, "that_level_with_the_lower_forms_one_hop_away_eV": {"r²SCAN": 0.16, "HSE06": -0.02, "DD-PBE0": -0.45, "HISS": -0.27, "HSE06, relaxed": -0.05}, "stable_charge_at_the_conduction_edge,_before_any_hop": {"r²SCAN": "0", "HSE06": "0", "DD-PBE0": "0", "HISS": "0", "HSE06, relaxed": "0"}, "those_methods_agree_on_it": true, "levels_with_every_charge_at_the_chosen_site_eV": {"(+2/+1)": {"r²SCAN": -0.46, "HSE06": -0.66, "DD-PBE0": -1.12, "HISS": -1.05, "HSE06, relaxed": -0.69}, "(+1/0)": {"r²SCAN": -0.79, "HSE06": -1.09, "DD-PBE0": -1.52, "HISS": -1.39, "HSE06, relaxed": -1.12}}, "correlation_energy_U_there,_the_second_electron's_level_less_the_first's_eV": {"r²SCAN": -0.32, "HSE06": -0.43, "DD-PBE0": -0.41, "HISS": -0.33, "HSE06, relaxed": -0.43}, "notes": ["Adding this defect and undoing it lowered the cell by 0.40 eV in r²SCAN, so the search began again from the lower cell, in which the chosen O may have moved, and all values are counted from that.", "In r²SCAN, the other charge is the stable one after that hop."], "note_on_the_runs": "A run of rough relaxations has up to four, with the time of all and the steps of the longest.", "run_times": ["rough r²SCAN relaxations of a search, in our DFT code, 51 runs (170 to 171 atoms): 42 to 681 s each on 8 vCPUs (AMD EPYC, Intel Xeon).", "relaxations with a learned potential, and not DFT, 4 runs (170 atoms): 3 to 6 s each on one shared H100.", "r²SCAN relaxation and single point, in our DFT code, 5 runs (170 to 171 atoms): 246 to 525 s each on 8 vCPUs (AMD EPYC, Intel Xeon).", "single points in HSE06, DD-PBE0, HISS, with the search for lower states, in our DFT code, 4 runs (170 to 171 atoms): 43 to 135 s each on one H200.", "HSE06 relaxation and single point, in our DFT code, 4 runs (170 to 171 atoms): 25 to 55 s each on one H200.", "rough r²SCAN relaxations of a search, in our DFT code (170 atoms): 197 s on 4 vCPUs (AMD EPYC).", "the molecule O₂ in each method, in our DFT code (2 atoms): 88 s on one H200.", "r²SCAN force constants by finite differences, in our DFT code (171 atoms): 283 s on 8 vCPUs (AMD EPYC).", "single points in r²SCAN, HSE06, DD-PBE0, HISS, with the search for lower states, in our DFT code (171 atoms): 141 s on one H200.", "single points in HSE06, with the search for lower states, in our DFT code (171 atoms): 38 s on one H200."]}